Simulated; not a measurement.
{"formula": "LaNiNpO6", "space_group": "P-31c", "property": "relaxed structure and formation energy", "method": {"name": "r²SCAN+U (U = 2.4 eV on Ni and 1 eV on Np)", "program": "dft", "known_error": "On 18 oxides and halides of Np and Pu in our tests, each left out of the fit of its elements' energies, it missed measured formation enthalpies by 0.04 eV per atom on average, but, partly against estimated enthalpies, it put some halides 0.05 to 0.27 too low."}, "notes": ["A learned potential took the relaxation's first steps, and DFT finished it. No distortion of lower symmetry was looked for, except any that an order of spins or orbitals brings, so the crystal may be unstable against one.", "The values with spin–orbit coupling rest on a further run, with no atom moved and the spins started along c. All the others leave it out.", "The hull is built from a list of measured and predicted phases of these elements, in the same method. Most of those were relaxed by a learned potential and then loosely by DFT, which in a few left the potential's cell as it was.", "The energies of the metals with a U, and of O₂, F₂ and Cl₂, each have a shift that is fitted to measured formation enthalpies.", "The formation energy is relative to double hcp La, Ni's fitted energy, Np's fitted energy and O₂'s fitted energy.", "Our list of phases has no other structure of this formula, so none was compared.", "Neptunium has no stable isotope, so this crystal is radioactive.", "The formation energy isn't corrected for spin–orbit coupling.", "In our tests on oxides of divalent Mn or Ni, the gap in r²SCAN with a U was mostly too narrow, by up to 1.8 eV.", "With spin–orbit coupling a gap in r²SCAN+U is usually too narrow, so it needn't be nearer the real one than the gap without.", "r²SCAN+U can choose the wrong magnetic order, or give one to a crystal that really has none."], "caution": "Some of these results are doubtful; see the notes after them.", "values": {"formation_energy_eV_per_atom": -2.62, "energy_above_hull_meV_per_atom": 59, "band_gap_eV": 1.19, "gap_is_direct": false, "least_direct_gap_eV": 1.21, "density_g_per_cm3": 6.84, "volume_Å3_per_atom": 14.31, "magnetic_order": "antiferromagnetic", "kind_of_order_is_decided_in_this_method": false, "net_moment_μB_per_formula_unit": 0.0, "band_gap_with_spin_orbit_eV": 0.95, "dimensions_of_bonding": 3, "is_polar": false, "nearest_neighbours_Å": {"Np–O": 2.01, "Ni–O": 2.07, "La–O": 2.44}, "neighbours": {"La": "6 O at 2.44 Å [LaO₆ octahedron, angles 85 to 95°]", "Ni": "6 O at 2.07 Å [NiO₆ octahedron, angles 82 to 93°]", "Np": "6 O at 2.01 Å [NpO₆ octahedron, angles 84 to 93°]", "O": "1 Np at 2.01 Å, 1 Ni at 2.07 Å and 1 La at 2.44 Å"}, "shortest_distances_of_other_pairs_Å": {"Ni–Np": 3.06}, "lowest_mixture_of_other_formulas": [{"formula": "La2NpO6", "space_group": "Cc", "share_of_atoms": 0.5, "formation_energy_eV_per_atom": -3.526, "structure_is_by_analogy": true}, {"formula": "NiNpO4", "space_group": "P2_1/c", "share_of_atoms": 0.333, "formation_energy_eV_per_atom": -2.33, "structure_is_from": "Alexandria"}, {"formula": "Ni7O8", "space_group": "Fm-3m", "share_of_atoms": 0.119, "formation_energy_eV_per_atom": -1.166, "structure_is_from": "our own calculations"}, {"formula": "O2", "share_of_atoms": 0.048}], "energy_above_that_mixture_meV_per_atom": 59}, "structure": {"cell": {"a": 5.296, "c": 10.607}, "sites": [["La", "2b", 0, 0, 0], ["Ni", "2c", "1/3", "2/3", 0.25], ["Np", "2d", "2/3", "1/3", 0.25], ["O", "12i", 0.008, 0.3641, 0.6432]], "relaxed_in": "r²SCAN+U (U = 2.4 eV on Ni and 1 eV on Np)", "before_relaxation": {"source": "a calculated one from the Alexandria database", "space_group": "P-31c", "cell": {"a": 5.35, "c": 10.593}, "sites": [["La", "2b", 0, 0, 0], ["Ni", "2c", "1/3", "2/3", 0.25], ["Np", "2d", "2/3", "1/3", 0.25], ["O", "12i", 0.0096, 0.3635, 0.6426]]}}, "notes_on_the_results": {"notes": ["The lowest orders that were compared lie within 1 meV per magnetic atom of each other, so in this method the crystal would order only below about 10 K, if at all, unless other pairs of spins couple more strongly.", "Through its 6 O, La shares corners with 6 Ni and 6 Np. Through its 6 O, Ni shares edges with 3 Np, and corners with 6 La. Through its 6 O, Np shares edges with 3 Ni, and corners with 6 La.", "The magnetic order is undecided, since the lowest states are too close to rank with confidence.", "Occupations of the d and f shells' natural orbitals, out of 1 for each spin, with U = 2.4 eV on Ni and 1 eV on Np: Ni, majority 0.99 × 5 and minority 0.99 × 3, 0.16 × 2; Np, majority 0.39 × 3, 0.22 × 2, 0.19, 0.01 and minority 0.40 × 3, 0.19 × 3, 0.01.", "The band gap is indirect, from M to Γ. The least direct gap lies at M."]}, "run_times": {"relaxation_and_ground_state": ["The learned potential PET-OMat, first guess at the structure, which DFT may not use (18 atoms): 12 s on 4 vCPUs (AMD EPYC).", "r²SCAN+U single point, 5 runs: from 32 s (18 atoms, 32 k-points, spin-polarised, light settings) to 70 s (18 atoms, 48 k-points, spin-polarised) on 4 vCPUs (Intel Xeon), summing to 4.0 min.", "r²SCAN+U single point, 6 runs (spin-polarised): from 12 s to 51 s (both of those: 36 atoms, 16 k-points, light settings) on 16 vCPUs, summing to 3.4 min.", "r²SCAN+U relaxation (18 atoms, 48 k-points, spin-polarised, 6 steps): 53 s on 16 vCPUs (Intel Xeon).", "r²SCAN+U single point with band energies, 2 runs (18 atoms, 196 k-points, spin-polarised): 46 s (bands at 9 k-points) and 57 s (bands at 36 k-points) on 16 vCPUs (Intel Xeon).", "r²SCAN+U single point with band energies (18 atoms, 32 k-points, bands at 8 k-points, spin-polarised): 2.0 min on 4 vCPUs (Intel Xeon).", "r²SCAN+U+SOC single point with band energies, 2 runs (18 atoms, 32 k-points): 2.4 min (bands at 8 k-points) and 12 min (with a search for the band edges over many further k-points) on 16 vCPUs (Intel Xeon).", "Together these used 5.7 vCPU-hours."]}}